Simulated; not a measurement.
{"material": "amorphous Si₀.₇Zr₀.₃O₂ on Si", "family": "amorphous insulators on silicon, germanium and other cubic channels", "design": {"channel": "Si", "host": "Si", "guest": "Zr", "share": 0.3, "nitrogen": 0}, "what": "one periodic stack of amorphous Si₀.₇Zr₀.₃O₂ and Si(001), with two interfaces", "formula": "Zr12O96Si116", "method": "A stack is periodic, with two abrupt interfaces on Si(001), and has no native oxide, interlayer, hydrogen or fixed charge. The insulator has just enough extra anions to take the electrons of the faces' cut bonds. The insulator was melted and quenched between the faces by the learned potential PET-MAD, with every mass set to 25 u, under restraints that keep the channel whole, its back bonds free of anions, the anions apart and the film unpolarised. Then r²SCAN relaxed it for up to about eight steps at one k-point, with the channel's inner planes held, and lined up the two sides by the potentials at their atoms. The insulator's edges are medians over 6 cells of the glass alone, which PET-MAD quenched and r²SCAN relaxed. They are from PBE0 with 1/ε∞ of exact exchange, in one snapshot of PET-MAD's zero-point and 300 K vibrations. The channel's edges are HSE06's at r²SCAN's lattice, with the valence edge raised as spin–orbit coupling raises r²SCAN's. The code is our DFT code, but for the channel's lattice and spin–orbit shift and the glass's ε∞, which are VASP's.", "check_against_measurements": {"summary": "This method failed its check, against internal photoemission from one group on 12 channels and photoemission from seven groups on silicon. Between channels, a change in the insulator's conduction edge over the channel's valence edge was 0.68 eV off (root mean square), where 0.5 was allowed and predicting no change gives 0.70. A change of insulator was 0.69 eV off for electrons, against 0.64, and 0.87 for holes, against 0.92. Without silica, both were about twice as far off as predicting no change. Against internal photoemission, the conduction edges of insulators other than silica lay 0.5 eV too low on silicon, on average, and 0.5 eV too high on germanium. Barriers for holes were 0.7 eV too high on average, and Al₂O₃'s and HfO₂'s on silicon 0.9 to 2.3 eV too high. Nine of the alloy channels weren't compared, SiGe among them. The channel's gap, which the barrier for electrons subtracts, is unchecked, as are the density, the permittivity and the bonds.", "properties": {}}, "caveats": ["The potential feels no long-range field, and it sets where the ions near the interface end up, and so the interface's dipole. Melting eight pairs again in r²SCAN moved their mean barriers by up to 0.7 eV, and the standard errors leave that out.", "A stack has a gap if r²SCAN gives it over 0.3 eV at its one k-point. The others are averaged in, and the mean is unsound if they are the majority.", "By our own rule, a cell is partly crystallised if its cations' strongest Bragg peak is over half a perfect crystal's. Glassy ones have 0.15 to 0.4 of it, and some lie between.", "The hybrid's gaps of these glasses can miss those of real films by about 2 eV either way. Silica's is 9.9 eV against a measured 8.9 (Afanas'ev and Stesmans, 2000)."], "against_photoemission": "This very pair wasn't compared. In the check's SiO₂ on Si, the insulator's conduction edge over the channel's valence edge is 0.11 eV below the median of 3 series of measurements (whose values span 0.2 eV), and the barrier for holes is 1.13 eV above the median of 5 series of measurements (whose values span 0.5 eV). This design may miss by another amount.", "this_stack": {"electron_barrier_ev": 2.065, "hole_barrier_ev": 5.009, "r2scan_gap_at_one_k_point_ev": 1.305}, "mean_of_all_stacks": {"electron_barrier_ev": 2.273, "hole_barrier_ev": 4.801, "percent_with_a_gap": 100.0}, "partly_crystallised": false, "strongest_bragg_peak_of_the_cations": 0.174, "mean_atom_of_the_channel_faces": {"bonds_to_insulator_anions": 2.0, "bonds_to_insulator_cations": 0.0, "bonds_along_the_face": 0.0, "share_with_under_four_bonds": 0.0}, "largest_force_left_ev_angstrom": 0.117, "quench_ps": 13.8, "structure_from_learned_potential": {"lattice_angstrom": [[10.88, 0.0, 0.0], [0.0, 10.88, 0.0], [0.0, 0.0, 31.71]], "sites_fractional": [["Si", 0.0405, 0.0232, 0.4286], ["Si", 0.238, 0.2359, 0.4211], ["Si", 0.9837, 0.4873, 0.4292], ["Si", 0.2693, 0.7871, 0.4307], ["Si", 0.4732, 0.9969, 0.4274], ["Si", 0.7814, 0.2717, 0.433], ["Si", 0.5258, 0.5108, 0.4316], ["Si", 0.7316, 0.7256, 0.4247], ["Si", 0.1224, 0.38, 0.3851], ["Si", 0.3726, 0.124, 0.3793], ["Si", 0.1309, 0.8788, 0.3834], ["Si", 0.3713, 0.6226, 0.3931], ["Si", 0.6286, 0.3672, 0.3885], ["Si", 0.8805, 0.1232, 0.3905], ["Si", 0.6254, 0.8829, 0.3891], ["Si", 0.8788, 0.625, 0.3842], ["Si", 0.9984, 0.2496, 0.3438], ["Si", 0.2498, 0.9988, 0.3393], ["Si", 0.0018, 0.7519, 0.3429], ["Si", 0.2522, 0.5038, 0.3449], ["Si", 0.5037, 0.2523, 0.3426], ["Si", 0.753, 0.0022, 0.3455], ["Si", 0.4982, 0.7505, 0.3464], ["Si", 0.7494, 0.4973, 0.3435], ["Si", 0.125, 0.125, 0.3002], ["Si", 0.375, 0.375, 0.3002], ["Si", 0.125, 0.625, 0.3002], ["Si", 0.375, 0.875, 0.3002], ["Si", 0.625, 0.125, 0.3002], ["Si", 0.875, 0.375, 0.3002], ["Si", 0.625, 0.625, 0.3002], ["Si", 0.875, 0.875, 0.3002], ["Si", 0.0, 0.0, 0.2573], ["Si", 0.25, 0.25, 0.2573], ["Si", 0.0, 0.5, 0.2573], ["Si", 0.25, 0.75, 0.2573], ["Si", 0.5, 0.0, 0.2573], ["Si", 0.75, 0.25, 0.2573], ["Si", 0.5, 0.5, 0.2573], ["Si", 0.75, 0.75, 0.2573], ["Si", 0.125, 0.375, 0.2144], ["Si", 0.375, 0.125, 0.2144], ["Si", 0.125, 0.875, 0.2144], ["Si", 0.375, 0.625, 0.2144], ["Si", 0.625, 0.375, 0.2144], ["Si", 0.875, 0.125, 0.2144], ["Si", 0.625, 0.875, 0.2144], ["Si", 0.875, 0.625, 0.2144], ["Si", 0.0, 0.25, 0.1715], ["Si", 0.25, 0.0, 0.1715], ["Si", 0.0, 0.75, 0.1715], ["Si", 0.25, 0.5, 0.1715], ["Si", 0.5, 0.25, 0.1715], ["Si", 0.75, 0.0, 0.1715], ["Si", 0.5, 0.75, 0.1715], ["Si", 0.75, 0.5, 0.1715], ["Si", 0.125, 0.125, 0.1287], ["Si", 0.375, 0.375, 0.1287], ["Si", 0.125, 0.625, 0.1287], ["Si", 0.375, 0.875, 0.1287], ["Si", 0.625, 0.125, 0.1287], ["Si", 0.875, 0.375, 0.1287], ["Si", 0.625, 0.625, 0.1287], ["Si", 0.875, 0.875, 0.1287], ["Si", 0.0017, 0.0035, 0.0867], ["Si", 0.2503, 0.2494, 0.0834], ["Si", 0.0053, 0.4994, 0.0846], ["Si", 0.2471, 0.751, 0.0843], ["Si", 0.5025, 0.0004, 0.0842], ["Si", 0.7483, 0.2517, 0.0883], ["Si", 0.4971, 0.5043, 0.0838], ["Si", 0.7519, 0.7472, 0.0842], ["Si", 0.1309, 0.3795, 0.039], ["Si", 0.3804, 0.1289, 0.0398], ["Si", 0.1224, 0.8831, 0.0425], ["Si", 0.3739, 0.6325, 0.0387], ["Si", 0.6235, 0.3695, 0.0447], ["Si", 0.8826, 0.138, 0.0468], ["Si", 0.6344, 0.8773, 0.0404], ["Si", 0.8807, 0.6231, 0.0412], ["Si", 0.9807, 0.2739, 0.9989], ["Si", 0.2779, 0.9778, 0.0], ["Si", 0.9903, 0.7658, 0.9984], ["Si", 0.2712, 0.4883, 0.9938], ["Si", 0.5263, 0.2351, 0.9955], ["Si", 0.7441, 0.0364, 0.0044], ["Si", 0.4883, 0.7771, 0.9966], ["Si", 0.7708, 0.4688, 0.0045], ["Zr", 0.897, 0.8256, 0.5827], ["Zr", 0.8575, 0.1554, 0.6218], ["Si", 0.9448, 0.3499, 0.7701], ["O", 0.2996, 0.4692, 0.861], ["Si", 0.2898, 0.2252, 0.5973], ["O", 0.272, 0.6898, 0.6131], ["O", 0.0486, 0.0093, 0.8166], ["O", 0.652, 0.531, 0.8217], ["O", 0.7872, 0.013, 0.6526], ["O", 0.3885, 0.4099, 0.9791], ["O", 0.0353, 0.2047, 0.9572], ["O", 0.9644, 0.0119, 0.5852], ["O", 0.1874, 0.2458, 0.6983], ["Si", 0.1174, 0.0103, 0.5842], ["Si", 0.5163, 0.5583, 0.6835], ["Si", 0.0107, 0.054, 0.8639], ["Zr", 0.5666, 0.6577, 0.7909], ["O", 0.2025, 0.7883, 0.4775], ["O", 0.6966, 0.8307, 0.6975], ["O", 0.1157, 0.6251, 0.8216], ["Zr", 0.2438, 0.42, 0.6993], ["O", 0.5363, 0.1982, 0.7821], ["Zr", 0.3769, 0.6327, 0.8699], ["O", 0.9148, 0.7637, 0.8312], ["Zr", 0.6093, 0.9087, 0.8572], ["O", 0.7543, 0.3642, 0.8736], ["O", 0.0813, 0.4785, 0.6703], ["O", 0.7803, 0.7536, 0.6232], ["Si", 0.1303, 0.7175, 0.7298], ["O", 0.6618, 0.0515, 0.7279], ["O", 0.9112, 0.1645, 0.8643], ["O", 0.0238, 0.694, 0.6184], ["O", 0.6794, 0.5217, 0.9683], ["O", 0.5804, 0.2413, 0.5377], ["Si", 0.0607, 0.1738, 0.7056], ["Si", 0.1577, 0.7591, 0.6335], ["Zr", 0.9449, 0.5119, 0.6365], ["O", 0.1406, 0.1323, 0.4402], ["O", 0.7495, 0.2353, 0.4814], ["O", 0.571, 0.6696, 0.6544], ["O", 0.5412, 0.5979, 0.7319], ["O", 0.0179, 0.9477, 0.4728], ["Si", 0.1467, 0.6528, 0.9284], ["O", 0.5225, 0.2535, 0.9448], ["O", 0.4702, 0.2772, 0.8587], ["O", 0.6402, 0.2156, 0.6416], ["O", 0.7966, 0.6067, 0.6849], ["O", 0.2021, 0.5912, 0.7399], ["Si", 0.7541, 0.5074, 0.8589], ["O", 0.5543, 0.7246, 0.9524], ["O", 0.9005, 0.9047, 0.7641], ["O", 0.5155, 0.4607, 0.482], ["O", 0.1318, 0.1055, 0.8859], ["Si", 0.5356, 0.1723, 0.8329], ["Zr", 0.3284, 0.5261, 0.5935], ["O", 0.879, 0.3835, 0.4376], ["O", 0.3836, 0.8808, 0.4382], ["O", 0.8156, 0.0323, 0.9588], ["O", 0.0782, 0.0452, 0.7318], ["O", 0.8564, 0.6569, 0.5458], ["O", 0.6836, 0.1484, 0.8445], ["O", 0.2112, 0.0361, 0.9589], ["O", 0.5189, 0.7539, 0.853], ["O", 0.7902, 0.7567, 0.4707], ["Zr", 0.0401, 0.5804, 0.5355], ["O", 0.7268, 0.8876, 0.9029], ["O", 0.6871, 0.2871, 0.7205], ["O", 0.1689, 0.9802, 0.5366], ["O", 0.8389, 0.296, 0.8008], ["O", 0.0744, 0.3852, 0.7906], ["Zr", 0.2299, 0.4868, 0.7987], ["Zr", 0.4349, 0.2301, 0.5015], ["O", 0.2138, 0.5413, 0.5466], ["O", 0.4868, 0.5014, 0.5634], ["O", 0.9851, 0.684, 0.7246], ["Si", 0.7515, 0.732, 0.5193], ["O", 0.2075, 0.5261, 0.9473], ["O", 0.2534, 0.7235, 0.9025], ["O", 0.7185, 0.6066, 0.8956], ["O", 0.4775, 0.1874, 0.7006], ["O", 0.985, 0.4625, 0.5803], ["O", 0.392, 0.6197, 0.8046], ["Si", 0.1582, 0.1534, 0.9333], ["O", 0.2733, 0.3601, 0.6181], ["O", 0.8816, 0.4676, 0.7458], ["O", 0.957, 0.9461, 0.8944], ["O", 0.9962, 0.1563, 0.6598], ["O", 0.4858, 0.0343, 0.8433], ["O", 0.7812, 0.6822, 0.765], ["O", 0.5517, 0.9949, 0.6571], ["Si", 0.8301, 0.804, 0.792], ["O", 0.1495, 0.8984, 0.6155], ["O", 0.8919, 0.8123, 0.9623], ["Si", 0.8649, 0.605, 0.7319], ["O", 0.2548, 0.2607, 0.9277], ["O", 0.7116, 0.4331, 0.5308], ["Si", 0.9934, 0.6424, 0.8482], ["O", 0.6282, 0.6197, 0.4335], ["Si", 0.6782, 0.9733, 0.6845], ["O", 0.3824, 0.8783, 0.9827], ["Si", 0.6908, 0.3316, 0.6717], ["O", 0.4956, 0.5337, 0.909], ["Si", 0.5104, 0.1376, 0.6535], ["Si", 0.7074, 0.7185, 0.6644], ["O", 0.3188, 0.2335, 0.5475], ["Si", 0.7211, 0.2813, 0.5301], ["O", 0.1087, 0.7205, 0.9713], ["Si", 0.5858, 0.5136, 0.5261], ["O", 0.9623, 0.251, 0.733], ["O", 0.8733, 0.373, 0.9842], ["O", 0.3262, 0.3001, 0.4557], ["O", 0.0425, 0.7826, 0.5366], ["O", 0.3792, 0.5236, 0.6681], ["Si", 0.6138, 0.5994, 0.9324], ["O", 0.1694, 0.139, 0.6], ["O", 0.0262, 0.6429, 0.8984], ["O", 0.623, 0.6572, 0.5211], ["O", 0.4857, 0.0796, 0.4699], ["O", 0.8247, 0.3522, 0.6498], ["O", 0.891, 0.5345, 0.8416], ["Zr", 0.4011, 0.3528, 0.9129], ["Si", 0.7994, 0.2447, 0.8465], ["Si", 0.1116, 0.8769, 0.5049], ["O", 0.134, 0.832, 0.7629], ["O", 0.3192, 0.395, 0.7541], ["O", 0.0268, 0.538, 0.4748], ["Si", 0.0445, 0.9513, 0.7693], ["O", 0.7603, 0.8633, 0.5434], ["O", 0.6261, 0.1217, 0.9975], ["O", 0.1707, 0.7675, 0.6838], ["O", 0.6895, 0.8453, 0.8041], ["O", 0.4038, 0.1553, 0.6202], ["Si", 0.8509, 0.918, 0.929], ["O", 0.8135, 0.226, 0.5644], ["O", 0.5993, 0.4438, 0.6673], ["Si", 0.5892, 0.1816, 0.7358]]}, "structure_after_r2scan": {"lattice_angstrom": [[10.88, 0.0, 0.0], [0.0, 10.88, 0.0], [0.0, 0.0, 31.71]], "sites_fractional": [["Si", 0.0378, 0.0268, 0.4285], ["Si", 0.2333, 0.2374, 0.4213], ["Si", 0.978, 0.4885, 0.4286], ["Si", 0.2645, 0.7886, 0.4317], ["Si", 0.4665, 0.9968, 0.4283], ["Si", 0.7775, 0.2758, 0.4321], ["Si", 0.5236, 0.5131, 0.4312], ["Si", 0.7241, 0.7304, 0.4259], ["Si", 0.1185, 0.3819, 0.3855], ["Si", 0.3691, 0.1252, 0.3802], ["Si", 0.1281, 0.8804, 0.384], ["Si", 0.3672, 0.6243, 0.394], ["Si", 0.6258, 0.3699, 0.3882], ["Si", 0.8771, 0.1251, 0.3908], ["Si", 0.6195, 0.8852, 0.3895], ["Si", 0.8734, 0.6295, 0.3856], ["Si", 0.9975, 0.2492, 0.3438], ["Si", 0.2489, 0.9984, 0.3395], ["Si", 0.0007, 0.7515, 0.3431], ["Si", 0.2509, 0.5034, 0.3449], ["Si", 0.5022, 0.251, 0.3426], ["Si", 0.7512, 0.0015, 0.3454], ["Si", 0.4962, 0.75, 0.3464], ["Si", 0.749, 0.4988, 0.3434], ["Si", 0.125, 0.125, 0.3002], ["Si", 0.375, 0.375, 0.3002], ["Si", 0.125, 0.625, 0.3002], ["Si", 0.375, 0.875, 0.3002], ["Si", 0.625, 0.125, 0.3002], ["Si", 0.875, 0.375, 0.3002], ["Si", 0.625, 0.625, 0.3002], ["Si", 0.875, 0.875, 0.3002], ["Si", 0.0, 0.0, 0.2573], ["Si", 0.25, 0.25, 0.2573], ["Si", 0.0, 0.5, 0.2573], ["Si", 0.25, 0.75, 0.2573], ["Si", 0.5, 0.0, 0.2573], ["Si", 0.75, 0.25, 0.2573], ["Si", 0.5, 0.5, 0.2573], ["Si", 0.75, 0.75, 0.2573], ["Si", 0.125, 0.375, 0.2144], ["Si", 0.375, 0.125, 0.2144], ["Si", 0.125, 0.875, 0.2144], ["Si", 0.375, 0.625, 0.2144], ["Si", 0.625, 0.375, 0.2144], ["Si", 0.875, 0.125, 0.2144], ["Si", 0.625, 0.875, 0.2144], ["Si", 0.875, 0.625, 0.2144], ["Si", 0.0, 0.25, 0.1715], ["Si", 0.25, 0.0, 0.1715], ["Si", 0.0, 0.75, 0.1715], ["Si", 0.25, 0.5, 0.1715], ["Si", 0.5, 0.25, 0.1715], ["Si", 0.75, 0.0, 0.1715], ["Si", 0.5, 0.75, 0.1715], ["Si", 0.75, 0.5, 0.1715], ["Si", 0.125, 0.125, 0.1287], ["Si", 0.375, 0.375, 0.1287], ["Si", 0.125, 0.625, 0.1287], ["Si", 0.375, 0.875, 0.1287], ["Si", 0.625, 0.125, 0.1287], ["Si", 0.875, 0.375, 0.1287], ["Si", 0.625, 0.625, 0.1287], ["Si", 0.875, 0.875, 0.1287], ["Si", 0.0017, 0.0029, 0.0872], ["Si", 0.2497, 0.2484, 0.084], ["Si", 0.0042, 0.499, 0.0847], ["Si", 0.2471, 0.7486, 0.0845], ["Si", 0.5029, 0.9989, 0.0845], ["Si", 0.7484, 0.2504, 0.0881], ["Si", 0.4968, 0.5029, 0.0841], ["Si", 0.7518, 0.7461, 0.0844], ["Si", 0.1279, 0.3755, 0.0396], ["Si", 0.3778, 0.1259, 0.0407], ["Si", 0.1199, 0.8798, 0.0434], ["Si", 0.3702, 0.6257, 0.0384], ["Si", 0.6201, 0.3668, 0.0449], ["Si", 0.8811, 0.1336, 0.0466], ["Si", 0.6318, 0.8725, 0.0403], ["Si", 0.877, 0.6198, 0.041], ["Si", 0.9781, 0.2702, 0.9996], ["Si", 0.2753, 0.9734, 0.002], ["Si", 0.9876, 0.7627, 0.9995], ["Si", 0.2675, 0.479, 0.994], ["Si", 0.522, 0.2313, 0.9968], ["Si", 0.74, 0.0328, 0.0051], ["Si", 0.4833, 0.7709, 0.9979], ["Si", 0.7671, 0.4646, 0.0048], ["Zr", 0.8838, 0.8217, 0.586], ["Zr", 0.8459, 0.1389, 0.6164], ["Si", 0.9363, 0.3369, 0.7738], ["O", 0.2926, 0.4488, 0.8596], ["Si", 0.2841, 0.2222, 0.5974], ["O", 0.2721, 0.6875, 0.6142], ["O", 0.0375, 0.9995, 0.8169], ["O", 0.6423, 0.5142, 0.8216], ["O", 0.782, 0.9681, 0.6374], ["O", 0.3798, 0.3958, 0.9775], ["O", 0.0348, 0.2014, 0.9578], ["O", 0.9643, 0.0052, 0.5845], ["O", 0.1649, 0.2336, 0.6939], ["Si", 0.117, 0.0053, 0.5842], ["Si", 0.5017, 0.5361, 0.6833], ["Si", 0.0015, 0.0434, 0.8646], ["Zr", 0.5535, 0.6387, 0.7907], ["O", 0.1928, 0.7859, 0.4785], ["O", 0.6916, 0.8091, 0.6905], ["O", 0.1074, 0.6074, 0.8234], ["Zr", 0.2187, 0.4106, 0.6954], ["O", 0.5568, 0.1652, 0.7796], ["Zr", 0.3618, 0.6137, 0.869], ["O", 0.9077, 0.749, 0.8316], ["Zr", 0.5929, 0.8865, 0.861], ["O", 0.7441, 0.3525, 0.8756], ["O", 0.0591, 0.4774, 0.6679], ["O", 0.7904, 0.6915, 0.6236], ["Si", 0.1109, 0.7061, 0.7284], ["O", 0.6804, 0.0346, 0.7171], ["O", 0.9106, 0.1614, 0.8661], ["O", 0.0239, 0.6968, 0.6163], ["O", 0.6736, 0.514, 0.968], ["O", 0.5754, 0.2393, 0.5395], ["Si", 0.0407, 0.1625, 0.7057], ["Si", 0.1557, 0.7573, 0.6331], ["Zr", 0.9253, 0.5166, 0.6318], ["O", 0.1377, 0.1342, 0.4417], ["O", 0.7372, 0.2357, 0.48], ["O", 0.562, 0.6415, 0.6525], ["O", 0.53, 0.5777, 0.7313], ["O", 0.0127, 0.9533, 0.4734], ["Si", 0.1382, 0.6448, 0.9294], ["O", 0.521, 0.2428, 0.9452], ["O", 0.4708, 0.2606, 0.855], ["O", 0.6447, 0.1939, 0.6402], ["O", 0.7728, 0.5758, 0.6903], ["O", 0.1766, 0.5772, 0.7398], ["Si", 0.7427, 0.4949, 0.8596], ["O", 0.5435, 0.7149, 0.9527], ["O", 0.8848, 0.8947, 0.7661], ["O", 0.5111, 0.4585, 0.4818], ["O", 0.124, 0.0846, 0.8879], ["Si", 0.5387, 0.1523, 0.8311], ["Zr", 0.3212, 0.5228, 0.5933], ["O", 0.876, 0.3852, 0.4415], ["O", 0.377, 0.8827, 0.4423], ["O", 0.8043, 0.0272, 0.9581], ["O", 0.0606, 0.0346, 0.7321], ["O", 0.8506, 0.6603, 0.544], ["O", 0.6821, 0.1321, 0.8477], ["O", 0.2095, 0.0313, 0.9606], ["O", 0.5033, 0.7331, 0.8516], ["O", 0.7734, 0.7721, 0.4727], ["Zr", 0.0355, 0.588, 0.5334], ["O", 0.7145, 0.8692, 0.9055], ["O", 0.6923, 0.2724, 0.7176], ["O", 0.1695, 0.9781, 0.5369], ["O", 0.8258, 0.2821, 0.8023], ["O", 0.0649, 0.3617, 0.7965], ["Zr", 0.2173, 0.4687, 0.7977], ["Zr", 0.4318, 0.2315, 0.501], ["O", 0.207, 0.5424, 0.5474], ["O", 0.4788, 0.4951, 0.5632], ["O", 0.9646, 0.6789, 0.721], ["Si", 0.7396, 0.7338, 0.5204], ["O", 0.1962, 0.5185, 0.9488], ["O", 0.2448, 0.7109, 0.9019], ["O", 0.7042, 0.5971, 0.8949], ["O", 0.4843, 0.1635, 0.7], ["O", 0.9756, 0.4676, 0.5768], ["O", 0.3798, 0.5983, 0.8031], ["Si", 0.1538, 0.1436, 0.9335], ["O", 0.2629, 0.356, 0.6188], ["O", 0.8842, 0.4633, 0.7528], ["O", 0.9386, 0.9364, 0.893], ["O", 0.9618, 0.1399, 0.6625], ["O", 0.4822, 0.0174, 0.8418], ["O", 0.7685, 0.6722, 0.7663], ["O", 0.5469, 0.9779, 0.6512], ["Si", 0.8178, 0.7918, 0.7941], ["O", 0.1546, 0.8992, 0.6172], ["O", 0.8871, 0.8094, 0.964], ["Si", 0.8527, 0.5919, 0.7338], ["O", 0.2519, 0.2475, 0.9237], ["O", 0.7052, 0.4317, 0.5315], ["Si", 0.9845, 0.628, 0.8496], ["O", 0.6264, 0.6207, 0.4371], ["Si", 0.6783, 0.9493, 0.6747], ["O", 0.3794, 0.8742, 0.9841], ["Si", 0.6859, 0.3199, 0.669], ["O", 0.4842, 0.5218, 0.9094], ["Si", 0.5088, 0.122, 0.6515], ["Si", 0.6996, 0.6843, 0.6632], ["O", 0.3159, 0.2339, 0.5481], ["Si", 0.7138, 0.2802, 0.5287], ["O", 0.1047, 0.7204, 0.971], ["Si", 0.5787, 0.5107, 0.5259], ["O", 0.9524, 0.2452, 0.7347], ["O", 0.8708, 0.3697, 0.9846], ["O", 0.3193, 0.3004, 0.4572], ["O", 0.031, 0.7903, 0.5378], ["O", 0.3617, 0.5143, 0.6689], ["Si", 0.6023, 0.5893, 0.9328], ["O", 0.1632, 0.1361, 0.6012], ["O", 0.0164, 0.6335, 0.8997], ["O", 0.6136, 0.6552, 0.5231], ["O", 0.4834, 0.0803, 0.4709], ["O", 0.8118, 0.3528, 0.6448], ["O", 0.8812, 0.521, 0.8438], ["Zr", 0.4017, 0.3348, 0.9111], ["Si", 0.7927, 0.2334, 0.849], ["Si", 0.1041, 0.8792, 0.5049], ["O", 0.1159, 0.8189, 0.7627], ["O", 0.295, 0.3801, 0.7501], ["O", 0.0247, 0.5447, 0.4736], ["Si", 0.029, 0.9401, 0.7698], ["O", 0.7416, 0.8569, 0.5502], ["O", 0.6224, 0.1187, 0.9996], ["O", 0.1605, 0.7589, 0.6839], ["O", 0.6799, 0.833, 0.8082], ["O", 0.3991, 0.1538, 0.6209], ["Si", 0.8391, 0.9093, 0.9299], ["O", 0.8111, 0.222, 0.5617], ["O", 0.5733, 0.4132, 0.6671], ["Si", 0.6034, 0.1585, 0.7321]]}, "definitions": "The barrier for holes is the channel's valence edge less the insulator's, and that for electrons is the insulator's conduction edge less the channel's. By our own rule, the glass's valence edge passes over one filled level for every 20 anions, which in oxides usually puts it 0.2 to 0.7 eV under the highest, and with nitrogen can put it further. Its conduction edge passes over up to as many empty levels that are spread over fewer than ten atoms.", "run_times": ["r²SCAN and HSE06 on the channel's crystal in our DFT code (8 atoms): 26 s on 16 vCPUs (Intel Xeon).", "melt, quench and vibrations of the glass with PET-MAD, 6 runs (111 atoms): 1,100 to 2,789 s each on 4 vCPUs (AMD EPYC, Intel Xeon).", "r²SCAN relaxation of the glass in our DFT code, 6 runs (111 atoms): 137 to 367 s each on 16 vCPUs (AMD EPYC, Intel Xeon).", "levels of the glass in our DFT code, once with HSE06 and twice with dielectric-dependent PBE0, 6 runs (111 atoms): 236 to 490 s each on 16 vCPUs (AMD EPYC, Intel Xeon).", "melt and quench of the insulator on the channel with PET-MAD, 10 runs (224 atoms): 1,197 to 2,901 s each on 16 vCPUs (AMD EPYC, Intel Xeon).", "r²SCAN relaxation of the stack in our DFT code, 10 runs (224 atoms): 91 to 194 s each on 16 vCPUs (AMD EPYC, Intel Xeon)."]}